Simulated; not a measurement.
{"formula": "C16H10S2", "space_group": "P-1", "property": "Bader charges", "method": {"name": "r²SCAN+rVV10, with Bader's analysis of an all-electron density by linearised augmented plane waves (LAPW), on the structure that was relaxed by PAW", "program": "dft", "known_error": "We give no figure for the error by LAPW, which is used since the crystal has a C–C bond under 1.3 Å. How the electrons of a short C–C bond, triple or double, are divided between its two carbons is sensitive to the method and the basis, so those carbons' own charges are less sure than an element's mean."}, "notes": ["Sites are numbered by element in the order of the structure's list, and are given only where an element's atoms differ by 0.05 e or more.", "A Bader charge is not an oxidation state: in a salt it's usually smaller, and in an alloy it also counts how the atoms share the space.", "Our own script averages the atoms' charges, and gives any maximum of the density on a bond between two like atoms of a non-metal or metalloid to those atoms.", "The remaining notes are on the crystal's structure and ground state.", "In a crystal of molecules, the gap in r²SCAN+rVV10 was typically 35 to 45% narrower than by G₀W₀ in our tests."], "structure": {"cell": {"a": 5.83, "b": 8.574, "c": 13.056, "alpha": 95.41, "beta": 99.01, "gamma": 104.2}, "sites": [["C", "2i", 0.0083, 0.4962, 0.316], ["C", "2i", 0.0593, 0.31, 0.4406], ["C", "2i", 0.1564, 0.4399, 0.389], ["C", "2i", 0.1538, 0.9471, 0.3093], ["C", "2i", 0.1902, 0.761, 0.582], ["C", "2i", 0.2023, 0.7381, 0.0731], ["C", "2i", 0.2122, 0.2509, 0.5138], ["C", "2i", 0.2393, 0.5754, 0.7055], ["C", "2i", 0.2454, 0.9135, 0.2363], ["C", "2i", 0.2949, 0.6833, 0.9896], ["C", "2i", 0.3383, 0.7036, 0.654], ["C", "2i", 0.3454, 0.2003, 0.5747], ["C", "2i", 0.3229, 0.1213, 0.9415], ["C", "2i", 0.345, 0.8638, 0.1505], ["C", "2i", 0.4161, 0.0656, 0.8584], ["C", "2i", 0.4665, 0.2482, 0.0175], ["H", "2i", 0.017, 0.684, 0.079], ["H", "2i", 0.0853, 0.5964, 0.2763], ["H", "2i", 0.0732, 0.9764, 0.3738], ["H", "2i", 0.1374, 0.0661, 0.9467], ["H", "2i", 0.1818, 0.587, 0.9301], ["H", "2i", 0.2676, 0.86, 0.5414], ["H", "2i", 0.3485, 0.4963, 0.406], ["H", "2i", 0.3036, 0.9675, 0.7997], ["H", "2i", 0.4676, 0.1586, 0.6282], ["H", "2i", 0.5304, 0.7597, 0.6709], ["S", "2i", 0.3288, 0.3123, 0.12], ["S", "2i", 0.4223, 0.4906, 0.7945]], "relaxed_in": "r²SCAN+rVV10", "starting_structure": "a measured one from the Crystallography Open Database"}, "values": {"mean_charges_e": {"C": -0.06, "H": 0.08, "S": 0.06}, "charges_of_unlike_sites_e": {"C1": 0.0, "C2": 0.08, "C3": 0.0, "C4": 0.0, "C5": 0.0, "C6": -0.01, "C7": -0.38, "C8": -0.16, "C9": -0.39, "C10": 0.01, "C11": 0.0, "C12": -0.01, "C13": 0.01, "C14": 0.07, "C15": 0.01, "C16": -0.16, "H1": 0.05, "H2": 0.05, "H3": 0.19, "H4": 0.04, "H5": 0.05, "H6": 0.04, "H7": 0.06, "H8": 0.05, "H9": 0.19, "H10": 0.07}, "mean_basin_volumes_Å3": {"C": 12.1, "H": 6.3, "S": 25.6}}, "ground_state": {"method": "r²SCAN+rVV10", "program": "dft", "energy_above_hull_meV_per_atom": 314, "magnetic_order": "none"}, "notes_on_the_results": {"notes": ["The remaining notes are on the crystal's structure and ground state.", "Its volume ends 7% smaller than in the measured structure from which it began. The calculation leaves out thermal and zero-point expansion."]}, "run_times": {"this_property": ["r²SCAN+rVV10 all-electron LAPW single point with Bader charges (56 atoms, 80 k-points): 7.2 min on 16 vCPUs (Intel Xeon)."]}}